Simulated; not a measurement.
{"capacitor": "A film of polar (Pca2₁) Hf₀.₅Zr₀.₅O₂ (001), 8 cation planes thick, at the polar bulk's lattice, between W(110) electrodes, with Al in place of the metal of the electrode's first plane at the top face", "model": "It's a periodic stack at 0 K, which starts as one domain with abrupt, coherent interfaces, though the search may move their outermost anions. One slab of the electrode joins the film's top to the next image's bottom, which shorts the capacitor. The cell's area is 79.2 Å², each plane has 6 of the film's cations, and the electrodes are strained onto it. The alloy is one ordered arrangement, with the same composition in every layer, so its gap can differ from a random alloy's. Unless a change is named, the film starts stoichiometric, with each face ending in half of a plane of O, one for each outermost cation. Polarisation is counted from the cubic fluorite's, with every O kept between its two planes of cations.", "method": "Plane-wave PAW DFT in VASP 6.6.1 at 520 eV, with 2 irreducible k-points, Gaussian smearing of 0.15 eV and no spin. For each face the learned potential PET-MAD proposed structures, from a basin-hopping search of the registry and the outermost atoms' places, at one orientation of the electrode. Where it found several low ones, they were ranked by three DFT steps each, in a film of 6 cation planes whose middle was held as in the bulk. The whole stack's atoms and its third cell vector were then relaxed in r²SCAN+rVV10, with PET-MAD proposing the steps. Every other method is a single point on that structure. A barrier is the distance from the Fermi level to the film's band edge, extrapolated to its outermost cations along the straight line of the electrostatic potential at its middle's atoms, whose slope is the field. In a polar (001) fluorite that line is fitted with a tail from each face, which falls to 31% a plane, so its field is the one that the middle would have without the faces' distortions. r²SCAN+rVV10's edges are those of a crystal that repeats the film's middle, on a Γ-centred mesh and without spin–orbit coupling. Each other method's edges are those, moved by its difference from r²SCAN+rVV10 in the bulk. r²SCAN+rVV10, PBEsol, LDA and RPBE, whose gaps are too small, are each self-consistent in the whole stack, as is TASK, whose gap is wider. The values with HSE06's edges keep r²SCAN+rVV10's potential and Fermi level in the stack. The polarisation is the Berry phase of the crystal that repeats the middle, and the displacement field adds the electrons' response to the film's field, by PBEsol's optical permittivity. A layer's offset is null where it lacks a fifth or more of the bulk's anions. A contact is a pair within 1.2 times the sum of its covalent radii, and isn't a bond where anions lie between two metals.", "known_errors": "These ideal interfaces miss our marks against measured ones, which are rough, oxidised and full of defects. Our 52 barriers with HSE06's edges are a mean of 0.6 eV (28%) off, counting three that we couldn't calculate as wholly wrong, and their changes between electrodes 0.47 eV (94%), with 71% of signs right. In GaN the Fermi level always came out too near the valence band, by up to 1.2 eV. In our own tests, HSE06 in the whole stack differed from its edges alone by a mean of 0.15 eV, and by up to 0.7 (25%). An electrode twice as thick moved two stacks' barriers by up to 0.07 eV (3%), and Quantum ESPRESSO matched VASP's PBEsol barriers to a mean of 0.01 eV (under 1%). The barriers' changes on switching also miss our mark. Eight are a mean of 0.7 eV (130%) from measured ones, which is worse than guessing no change. SrRuO₃'s screening length on BaTiO₃ is 2.1 and 3.4 times two measured ones. An electrode twice as thick moved two stacks' changes by 0.05 eV (14 and 10%). The four built-in voltages that we checked against measurements were a mean of 1.3 V (about 190%) off, and two had the wrong sign. These energies have no measured values to be checked against. Faces of nearly the same energy can have very different barriers, and the search can miss a lower one. Between HfO₂, Hf₀.₅Zr₀.₅O₂ and ZrO₂ on one electrode, beyond the usual shift between those films, 30% of the barriers differed by over 0.25 eV (14% of their mean), and the worst by 2.5 eV, which can reverse the change on switching. So such a difference may come from the face that was found, and not from the film or electrode.", "doubts": ["Some of these results are doubtful; see the notes after them."], "the_film's_bulk": {"lattice": "stress-free", "atoms_in_its_cell": 12, "that_cell's_r²SCAN+rVV10_edges_A": [5.245, 5.035, 5.057], "angles_deg": [90.0, 90.0, 90.0], "gaps_eV": {"r²SCAN+rVV10": 4.59, "LDA": 3.97, "RPBE": 4.14, "TASK": 5.33, "HSE06": 5.75}, "the_polar_phase's_r²SCAN+rVV10_polarisation_across_the_film_uC_per_cm2": 54.7, "its_PBEsol_optical_permittivity": 5.22}, "the_electrodes": {"crystal": "bcc W", "face": "W(110)", "r²SCAN+rVV10_bulk_a_b_c_A": [3.153, 3.153, 3.153], "principal_strains_to_fit_the_film_percent": [2.1, 0.3], "atomic_planes": 5, "atoms_in_its_first_plane": {"W": 11}}, "on_switching": {"about": "Each polarity has its own lowest interfaces, so these include any change in their bonding or registry, which a real electrode may not follow. The effective screening length is ε₀ times the barrier's change over the displacement field's, and is negative where that bonding outweighs the imperfect screening.", "the_bottom_electrode": {"electron_barrier_with_the_polarisation_pointing_away_less_towards_it_eV": {"r²SCAN+rVV10": -0.67, "LDA": -0.59, "RPBE": -0.63, "TASK": -0.73, "the_methods_agree_in_sign": "yes", "PBEsol_on_a_finer_k-mesh": -0.58}, "r²SCAN+rVV10_effective_screening_length_A": -0.055}, "the_top_electrode": {"electron_barrier_with_the_polarisation_pointing_away_less_towards_it_eV": {"r²SCAN+rVV10": 0.76, "LDA": 0.55, "RPBE": 0.65, "TASK": 0.92, "the_methods_agree_in_sign": "yes", "PBEsol_on_a_finer_k-mesh": 0.61}, "r²SCAN+rVV10_effective_screening_length_A": 0.063}, "built-in_voltage_as_the_top's_electron_barrier_less_the_bottom's_interpolated_to_no_displacement_field_V": {"r²SCAN+rVV10": -0.94, "LDA": -0.81, "RPBE": -0.84, "TASK": -1.06, "the_methods_agree_in_sign": "yes"}, "mean_of_the_two_electron_barriers_upwards_less_downwards_eV": {"r²SCAN+rVV10": -0.71, "LDA": -0.57, "RPBE": -0.64, "TASK": -0.83, "the_methods_agree_in_sign": "yes"}, "energy_polarised_upwards_less_downwards_J_per_m2": {"r²SCAN+rVV10": 0.76, "LDA": 0.64, "RPBE": 0.78, "the_methods_agree_in_sign": "yes", "PBEsol_on_a_finer_k-mesh": 0.67}, "r²SCAN+rVV10_voltage_on_the_top_electrode_that_would_make_both_equally_stable_to_first_order_V": -0.71}, "what_the_change_does": {"about": "These are against the same capacitor with no change. The changed face was searched afresh, so they include any change in its reconstruction or registry, which can outweigh a small change's own effect.", "without_the_change": "It stays polar, with 107% of the bulk's polarisation across its middle.", "polarised_upwards": {"outcome": "It stays polar, with 81% of the bulk's polarisation across its middle.", "shift_of_the_top's_electron_barrier_eV": {"r²SCAN+rVV10": -1.67, "LDA": -1.39, "RPBE": -1.49, "TASK": -1.89, "the_methods_agree_in_sign": "yes"}}, "polarised_downwards": {"outcome": "It stays polar, with 114% of the bulk's polarisation across its middle.", "shift_of_the_top's_electron_barrier_eV": {"r²SCAN+rVV10": -0.43, "LDA": -0.41, "RPBE": -0.39, "TASK": -0.46, "the_methods_agree_in_sign": "yes"}}}, "polarised_upwards": {"outcome": "It stays polar, with 81% of the bulk's polarisation across its middle.", "between_the_outermost_cation_planes_A": 17.61, "barriers_at_the_bottom_and_top_eV": {"HSE06's edges on r²SCAN+rVV10's line-up": {"for_electrons": [1.77, 0.79], "for_holes": [3.99, 4.96]}, "r²SCAN+rVV10": {"for_electrons": [1.35, 0.37], "for_holes": [3.25, 4.23]}, "LDA": {"for_electrons": [1.08, 0.29], "for_holes": [2.89, 3.68]}, "RPBE": {"for_electrons": [1.18, 0.33], "for_holes": [2.96, 3.81]}, "TASK": {"for_electrons": [1.64, 0.5], "for_holes": [3.69, 4.83]}, "PBEsol_on_a_finer_k-mesh": {"for_electrons": [1.15, 0.32], "for_holes": [2.88, 3.71]}}, "upward_field_in_the_film_MV_per_cm": {"r²SCAN+rVV10": -5.5, "LDA": -4.5, "RPBE": -4.8, "TASK": -6.4}, "r²SCAN+rVV10_in_the_middle": {"upward_polarisation_of_its_structure_at_no_field_uC_per_cm2": 44.2, "upward_displacement_field_uC_per_cm2": 41.7, "strain_across_the_film_percent": 0.2}, "r²SCAN+rVV10_cation_planes_from_the_bottom": {"height_A": [0.0, 2.5, 5.04, 7.57, 10.11, 12.64, 15.19, 17.61], "cations'_offset_above_their_layer's_anions_A": [null, 0.23, 0.24, 0.24, 0.25, 0.24, 0.24, null], "that_offset_in_the_bulk_A": [0.29, 0.29, 0.29, 0.29, 0.29, 0.29, 0.29, 0.29], "states_at_the_Fermi_level_per_eV_and_cation": [0.15, 0.011, 0.00066, 0.0001, 0.00032, 0.0039, 0.027, 0.18], "nearest_phase_of_each_pair_of_neighbouring_layers": ["polar upwards", "polar upwards", "polar upwards", "polar upwards", "polar upwards", "polar upwards", "polar upwards, but distorted"], "cations'_mean_Bader_charge_e": [2.41, 2.67, 2.67, 2.67, 2.67, 2.67, 2.66, 2.24]}, "r²SCAN+rVV10_interfaces": {"bottom": {"outermost_cations_to_the_electrode's_first_plane_A": 2.76, "that_plane's_buckling_A": 0.23, "outermost_non-metals'_heights_beyond_those_cations_A": {"O": [1.07, 1.14, 1.17, 1.32, 1.34, 1.45]}, "contacts_from_the_film_to_the_electrode": [{"pair": "O–W", "per_nm2": 18.9, "shortest_and_mean_A": [2.08, 2.19]}, {"pair": "Hf–W", "per_nm2": 15.1, "shortest_and_mean_A": [2.92, 3.49]}, {"pair": "Zr–W", "per_nm2": 13.9, "shortest_and_mean_A": [2.92, 3.38]}], "Bader_charge_of_the_electrode's_nearer_half_e_per_nm2": 3.16, "outermost_non-metals'_mean_Bader_charges_e": {"O": -1.26}, "search": "PET-MAD relaxed 192 structures, and DFT tried 4. In J/m² over the chosen one they had 0.00, 0.04, 0.20, 0.16 in r²SCAN+rVV10, roughly, and 0.00, 0.04, 0.13, 0.14 on PET-MAD."}, "top": {"outermost_cations_to_the_electrode's_first_plane_A": 2.61, "that_plane's_buckling_A": 0.16, "outermost_non-metals'_heights_beyond_those_cations_A": {"O": [0.72, 0.77, 0.8, 0.83, 0.84, 0.88]}, "contacts_from_the_film_to_the_electrode": [{"pair": "O–Al", "per_nm2": 7.6, "shortest_and_mean_A": [1.81, 1.83]}, {"pair": "Zr–Al", "per_nm2": 12.6, "shortest_and_mean_A": [2.79, 3.18]}, {"pair": "Hf–Al", "per_nm2": 11.4, "shortest_and_mean_A": [2.86, 3.16]}], "the_film_is_reconstructed_here": "Its atoms under the outermost cations lie up to 0.6 Å from the bulk's sites.", "Bader_charge_of_the_electrode's_nearer_half_e_per_nm2": 2.86, "outermost_non-metals'_mean_Bader_charges_e": {"O": -1.49}, "search": "PET-MAD relaxed 192 structures, and DFT tried 4. In J/m² over the chosen one they had 0.06, 0.01, 0.00, 0.05 in r²SCAN+rVV10, roughly, and -0.09, -0.04, 0.00, 0.04 on PET-MAD."}}, "r²SCAN+rVV10_structure": {"formula": "O96Hf24Zr24Al11W44", "cell_A": [[5.245, 0.0, 0.0], [0.005, 15.105, 0.0], [2.613, -5.485, 31.643]], "only_these_atoms_are_printed": "those from 0.7 Å inside the outermost cations' planes to 3.7 Å outside", "atoms_x_y_z_A": "W 3.41 3.05 -2.88; W 0.65 4.54 -2.88; W 2.11 11.35 -2.86; W 3.89 0.48 -2.81; W 4.94 10.04 -2.81; W 2.44 8.51 -2.72; W 1.52 14.22 -2.71; W 0.98 1.75 -2.69; W 2.99 5.80 -2.67; W 0.02 7.13 -2.66; W 4.42 12.67 -2.65; O 1.37 9.97 -1.45; O 4.18 8.72 -1.34; O 3.36 14.21 -1.32; O 0.67 3.33 -1.17; O 3.28 4.23 -1.14; O 0.56 13.37 -1.07; Zr 2.43 12.66 -0.05; Zr 2.40 2.59 -0.04; Hf 5.04 4.91 -0.04; Hf 5.07 15.05 0.00; Zr 2.57 7.52 0.02; Hf 5.12 10.02 0.10; O 0.80 6.58 0.68; Hf 4.93 2.36 17.49; Hf 5.18 7.51 17.50; Zr 2.46 5.29 17.51; Hf 5.24 12.51 17.64; Zr 2.72 9.83 17.73; Zr 2.44 15.08 17.76; O 1.87 7.30 18.33; O 1.08 10.87 18.37; O 0.57 0.77 18.40; O 3.12 1.85 18.43; O 4.45 5.91 18.44; O 3.72 11.48 18.48; Al 4.33 8.85 20.14; Al 1.87 7.56 20.15; Al 1.10 13.27 20.17; Al 1.25 10.52 20.18; Al 0.07 3.46 20.20; Al 2.99 2.11 20.21; Al 0.49 0.83 20.22; Al 4.67 6.09 20.24; Al 3.50 14.39 20.25; Al 3.81 11.66 20.28; Al 2.33 4.75 20.30"}}, "polarised_downwards": {"outcome": "It stays polar, with 114% of the bulk's polarisation across its middle.", "between_the_outermost_cation_planes_A": 17.58, "barriers_at_the_bottom_and_top_eV": {"HSE06's edges on r²SCAN+rVV10's line-up": {"for_electrons": [2.44, 1.56], "for_holes": [3.34, 4.22]}, "r²SCAN+rVV10": {"for_electrons": [2.01, 1.13], "for_holes": [2.61, 3.49]}, "LDA": {"for_electrons": [1.67, 0.84], "for_holes": [2.33, 3.16]}, "RPBE": {"for_electrons": [1.81, 0.98], "for_holes": [2.36, 3.19]}, "TASK": {"for_electrons": [2.37, 1.43], "for_holes": [2.98, 3.93]}, "PBEsol_on_a_finer_k-mesh": {"for_electrons": [1.74, 0.93], "for_holes": [2.32, 3.13]}}, "upward_field_in_the_film_MV_per_cm": {"r²SCAN+rVV10": -5.0, "LDA": -4.7, "RPBE": -4.7, "TASK": -5.4}, "r²SCAN+rVV10_in_the_middle": {"upward_polarisation_of_its_structure_at_no_field_uC_per_cm2": -62.4, "upward_displacement_field_uC_per_cm2": -64.7, "strain_across_the_film_percent": -0.3}, "r²SCAN+rVV10_cation_planes_from_the_bottom": {"height_A": [0.0, 2.49, 5.0, 7.51, 10.04, 12.56, 15.08, 17.58], "cations'_offset_above_their_layer's_anions_A": [null, -0.33, -0.33, -0.33, -0.33, -0.32, -0.31, null], "that_offset_in_the_bulk_A": [-0.29, -0.29, -0.29, -0.29, -0.29, -0.29, -0.29, -0.29], "states_at_the_Fermi_level_per_eV_and_cation": [0.21, 0.008, 0.00058, 4.9e-05, 2.2e-05, 0.00026, 0.0035, 0.066], "cations'_mean_Bader_charge_e": [2.27, 2.66, 2.67, 2.67, 2.67, 2.67, 2.66, 2.43]}, "r²SCAN+rVV10_interfaces": {"bottom": {"outermost_cations_to_the_electrode's_first_plane_A": 2.55, "that_plane's_buckling_A": 0.32, "outermost_non-metals'_heights_beyond_those_cations_A": {"O": [0.29, 0.32, 0.41, 0.44, 0.5, 0.89]}, "contacts_from_the_film_to_the_electrode": [{"pair": "O–W", "per_nm2": 8.8, "shortest_and_mean_A": [2.03, 2.1]}, {"pair": "Zr–W", "per_nm2": 15.1, "shortest_and_mean_A": [2.81, 3.25]}, {"pair": "Hf–W", "per_nm2": 15.1, "shortest_and_mean_A": [2.84, 3.29]}], "Bader_charge_of_the_electrode's_nearer_half_e_per_nm2": -0.15, "outermost_non-metals'_mean_Bader_charges_e": {"O": -1.26}, "search": "PET-MAD relaxed 192 structures, and DFT tried 4. In J/m² over the chosen one they had 0.00, 0.08, 0.11, 0.12 in r²SCAN+rVV10, roughly, and 0.00, 0.07, 0.09, 0.11 on PET-MAD."}, "top": {"outermost_cations_to_the_electrode's_first_plane_A": 2.8, "that_plane's_buckling_A": 0.31, "outermost_non-metals'_heights_beyond_those_cations_A": {"O": [1.2, 1.42, 1.45, 1.55, 1.64, 1.76]}, "contacts_from_the_film_to_the_electrode": [{"pair": "O–Al", "per_nm2": 15.1, "shortest_and_mean_A": [1.76, 1.89]}, {"pair": "Hf–Al", "per_nm2": 8.8, "shortest_and_mean_A": [2.92, 3.22]}, {"pair": "Zr–Al", "per_nm2": 8.8, "shortest_and_mean_A": [2.95, 3.22]}], "Bader_charge_of_the_electrode's_nearer_half_e_per_nm2": 6.17, "outermost_non-metals'_mean_Bader_charges_e": {"O": -1.59}, "search": "PET-MAD relaxed 192 structures, and DFT tried 4. In J/m² over the chosen one they had 0.01, 0.00, 0.06, 0.10 in r²SCAN+rVV10, roughly, and -0.01, 0.00, 0.13, 0.14 on PET-MAD."}}, "r²SCAN+rVV10_structure": {"formula": "O96Hf24Zr24W44Al11", "cell_A": [[5.245, 0.0, 0.0], [0.005, 15.105, 0.0], [2.542, 3.396, 31.682]], "only_these_atoms_are_printed": "those from 0.7 Å inside the outermost cations' planes to 3.7 Å outside", "atoms_x_y_z_A": "W 4.95 6.92 -2.72; W 2.61 5.60 -2.71; W 1.57 11.08 -2.59; W 0.76 1.46 -2.58; W 3.68 0.10 -2.57; W 3.89 12.42 -2.56; W 1.16 13.82 -2.56; W 2.01 8.29 -2.48; W 4.49 9.72 -2.42; W 3.09 2.80 -2.41; W 0.31 4.28 -2.40; O 3.75 13.83 -0.89; O 1.11 13.90 -0.50; O 1.87 8.27 -0.44; O 4.46 9.41 -0.41; O 0.47 4.26 -0.32; O 3.08 3.00 -0.29; Zr 2.38 0.26 -0.08; Zr 2.52 10.15 0.00; Hf 5.10 12.45 0.01; Hf 5.04 2.39 0.01; Zr 2.46 4.93 0.02; Hf 5.20 7.57 0.03; O 1.84 4.15 16.91; O 4.44 3.45 16.94; O 1.84 14.14 16.98; Zr 2.69 7.50 17.50; Hf 0.16 10.17 17.53; Hf 0.15 5.11 17.57; Hf 0.12 15.08 17.60; Zr 2.86 12.44 17.61; Zr 2.69 2.49 17.64; O 4.39 11.42 18.78; O 1.33 6.41 18.99; O 1.82 11.27 19.02; O 4.03 5.52 19.12; O 0.56 9.09 19.22; O 3.13 8.38 19.34; Al 1.94 9.81 20.23; Al 3.90 14.19 20.27; Al 0.80 3.10 20.29; Al 1.20 0.34 20.30; Al 3.60 1.75 20.34; Al 3.16 4.42 20.38; Al 1.70 12.60 20.40; Al 0.16 5.87 20.42; Al 4.67 8.61 20.46; Al 2.45 7.09 20.47; Al 4.41 11.44 20.54"}}, "notes_on_the_results": {"doubts": ["With the film polarised upwards, the top electrode's plane 1, counted from the film, slid over the next by 0.3 Å, out of its crystal's stacking.", "With the film polarised upwards, in PBEsol, LDA and RPBE a band edge at a face is within 0.3 eV of the Fermi level or past it, which may pin those methods there.", "With the film polarised upwards, the top face's electron barrier hardly rises from PBEsol to r²SCAN+rVV10, though the gap does, so electrons in the film probably pin it, and its value with HSE06's edges may be too high.", "With the film polarised downwards, the top electrode's plane 1, counted from the film, slid over the next by 0.4 Å, out of its crystal's stacking."]}, "run_times": ["r²SCAN+rVV10 relaxation of the film's bulk crystal in VASP (12 atoms): 974 s on 32 vCPUs (AMD EPYC).", "r²SCAN+rVV10, PBEsol, LDA, RPBE, TASK band edges of the film's bulk crystal in VASP (12 atoms): 110 s on 32 vCPUs (AMD EPYC).", "HSE06 band edges of the film's bulk crystal in VASP (12 atoms): 2,856 s on 32 vCPUs (AMD EPYC).", "r²SCAN+rVV10 Berry phases and PBEsol optical permittivity of the film's bulk crystal in VASP (12 atoms): 1,084 s on 32 vCPUs (AMD EPYC).", "r²SCAN+rVV10 relaxation of an electrode's bulk crystal in VASP (2 atoms): 181 s on 16 vCPUs (AMD EPYC).", "search for an interface's structure with the learned potential PET-MAD, 4 runs (127 atoms): 578 to 884 s each on 32 vCPUs (AMD EPYC, Intel Xeon).", "first relaxation of a capacitor with the learned potential PET-MAD, 18 runs (163 to 199 atoms): 15 to 67 s each on 8 vCPUs (AMD EPYC, Intel Xeon).", "r²SCAN+rVV10 relaxation of a capacitor in VASP, with steps from PET-MAD, 19 runs (163 to 199 atoms): 1,349 to 5,807 s each on 32 vCPUs (AMD EPYC, Intel Xeon).", "r²SCAN+rVV10 single point of a capacitor in VASP, with Bader charges by critic2, 3 runs (199 atoms): 1,611 to 2,501 s each on 32 vCPUs (AMD EPYC, Intel Xeon).", "PBEsol, LDA, RPBE single points of a capacitor in VASP, 3 runs (199 atoms): 1,046 to 1,621 s each on 32 vCPUs (AMD EPYC, Intel Xeon).", "PBEsol single point of a capacitor in VASP, 3 runs (199 atoms): 1,083 to 2,415 s each on 32 vCPUs (AMD EPYC, Intel Xeon).", "r²SCAN+rVV10 single point of a capacitor with spin in VASP, 3 runs (199 atoms): 2,469 to 4,074 s each on 32 vCPUs (AMD EPYC, Intel Xeon).", "TASK single point of a capacitor in VASP, 3 runs (199 atoms): 1,097 to 2,186 s each on 32 vCPUs (AMD EPYC, Intel Xeon).", "r²SCAN+rVV10 band edges and Berry phase of a crystal that repeats the film's middle in VASP, 3 runs (12 atoms): 81 to 97 s each on 32 vCPUs (AMD EPYC, Intel Xeon).", "tighter r²SCAN+rVV10 single point of a capacitor with spin in VASP (199 atoms): 4,264 s on 32 vCPUs (AMD EPYC)."]}